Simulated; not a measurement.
{"formula": "Ta2IrTe6", "space_group": "C2/m", "property": "Mössbauer parameters", "of": {"nucleus": "193Ir"}, "method": {"name": "r²SCAN+rVV10", "program": "dft", "known_error": "These runs use's own PAW data, which differ from the ground state's."}, "notes": ["Spin–orbit coupling is left out, which can move the gradients at and beside Ir, Ta and Te. In our tests it moved some heavy elements' by next to nothing, and Bi's in Bi₂Se₃ by over half."], "structure": {"cell": {"a": 15.069, "b": 3.637, "c": 9.053, "beta": 105.01}, "sites": [["Ir", "2a", 0, 0, 0], ["Ta", "4i", 0.3159, 0, 0.621], ["Te", "4i", 0.1282, 0, 0.5692], ["Te", "4i", 0.1796, 0, 0.133], ["Te", "4i", 0.4948, 0, 0.2085]], "relaxed_in": "r²SCAN+rVV10", "starting_structure": "a calculated one from the Alexandria database"}, "values": {"sites": {"Ir": {"isomer_shift_mm_per_s": -0.52, "quadrupole_splitting_mm_per_s": -1.87, "Vzz_1e21_V_per_m2": -11.6, "asymmetry": 0.5, "Vzz_axis": "at 67° to its shortest bond (to Te)"}}}, "ground_state": {"method": "r²SCAN+rVV10", "program": "dft", "energy_above_hull_meV_per_atom": 87, "magnetic_order": "none"}, "notes_on_the_results": {"notes": ["The parameters are for atoms at rest. Velocities are for the γ ray of 73 keV. The splitting has the sign of eQVzz, for the ground level's tabulated quadrupole moment Q of +751 mb (Stone, IAEA, INDC(NDS)-0833, 2021).", "By Löwdin's projections in the DFT code, Ir's d orbitals hold 8.14 electrons, and dxy + dx²−y² − (dxz + dyz)/2 − dz² is −0.03, with z along the axis of Vzz. These counts move charge from anions to cations, so they compare only between sites with like neighbours, and to about 0.03 electron. A positive imbalance makes Vzz more positive, but uneven p orbitals, which aren't counted, often outweigh it.", "The isomer shift is against Ir metal, from the density at the nucleus by a straight line that is fitted to the measured shifts of 7 sites. So few sites make the known error itself unsure, and five of them are complex ions, which we calculated in salts of our own choice."]}, "run_times": {"this_property": ["r²SCAN+rVV10 single point with electric field gradients (9 atoms, 1,920 k-points): 61 s on 16 vCPUs (Intel Xeon).", "r²SCAN+rVV10 single point with electric field gradients on a coarser k-mesh as a check (9 atoms, 960 k-points): 2.7 min on 4 vCPUs (Intel Xeon).", "r²SCAN+rVV10 single point (9 atoms, 432 k-points): 16 s on 16 vCPUs (AMD EPYC).", "Together these used 31 vCPU-minutes."]}}